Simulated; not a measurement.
{"formula": "Ca2SnGeN4", "space_group": "Pmn2_1", "property": "infrared spectrum", "method": {"name": "r²SCAN, from the harmonic vibrations at Γ and the Born charges", "program": "dft", "known_error": "In our tests of r²SCAN on 200 measured infrared and Raman lines of 41 crystals, half of the frequencies were within 1.6% and nine in ten within 7%, soft ones worst, but no intensity was compared with a measurement."}, "notes": ["By symmetry, the optical modes are 10A2, seen in Raman spectra alone; and 13A1 + 9B1 + 13B2, seen in both Raman and infrared spectra.", "Only a few kinds of bond are examined in naming a mode's motion, so it may also stretch others.", "The lines are at their harmonic, transverse frequencies. Stability away from Γ wasn't calculated. Intensities are areas, averaged over directions and for a mole of the formula as it's written. A relative one has the largest as 100, and is null where symmetry forbids the line. Brackets give the direction of the field that is absorbed. Only the main shares of the kinetic energy are given.", "The values leave out spin–orbit coupling.", "The remaining notes are on the crystal's structure and ground state.", "The gap in r²SCAN is typically 20 to 30% too narrow, by our tests."], "caution": "Some of these results are doubtful; see the notes after them.", "values": {"infrared_active_lines": 35, "strongest_line_cm-1": 511, "its_intensity_km_per_mol": 979, "total_intensity_km_per_mol": 7555, "highest_polar_longitudinal_frequency_cm-1": 793, "lines": [{"frequency_cm-1": 81, "symmetry": "A2", "relative_intensity": null, "raman_active": true, "kinetic_energy": "Sn 43%, Ca 24%, Ge 17%"}, {"frequency_cm-1": 121, "symmetry": "A1 (∥ c)", "relative_intensity": 0, "raman_active": true, "kinetic_energy": "Sn 75%"}, {"frequency_cm-1": 129, "symmetry": "A2", "relative_intensity": null, "raman_active": true, "kinetic_energy": "Ca 54%, Sn 23%, N 17%"}, {"frequency_cm-1": 137, "symmetry": "B2 (∥ b)", "relative_intensity": 0, "raman_active": true, "kinetic_energy": "Sn 72%, Ge 15%"}, {"frequency_cm-1": 152, "symmetry": "A2", "relative_intensity": null, "raman_active": true, "kinetic_energy": "Ca 94%"}, {"frequency_cm-1": 156, "symmetry": "B1 (∥ a)", "relative_intensity": 0, "raman_active": true, "kinetic_energy": "Ca 54%, Sn 30%"}, {"frequency_cm-1": 157, "symmetry": "A1 (∥ c)", "relative_intensity": 0, "raman_active": true, "kinetic_energy": "Ge 51%, Ca 29%, N 19%"}, {"frequency_cm-1": 185, "symmetry": "B1 (∥ a)", "relative_intensity": 0, "raman_active": true, "kinetic_energy": "Ca 88%"}, {"frequency_cm-1": 187, "symmetry": "B2 (∥ b)", "relative_intensity": 0, "raman_active": true, "kinetic_energy": "Ca 45%, Ge 38%"}, {"frequency_cm-1": 201, "symmetry": "A1 (∥ c)", "relative_intensity": 7, "raman_active": true, "kinetic_energy": "Ca 59%, Sn 34%"}, {"frequency_cm-1": 211, "symmetry": "B2 (∥ b)", "relative_intensity": 0, "raman_active": true, "kinetic_energy": "Sn 49%, Ge 25%, Ca 19%"}, {"frequency_cm-1": 212, "symmetry": "B1 (∥ a)", "relative_intensity": 0, "raman_active": true, "kinetic_energy": "Ca 90%"}, {"frequency_cm-1": 213, "symmetry": "A2", "relative_intensity": null, "raman_active": true, "kinetic_energy": "Ca 43%, Ge 33%"}, {"frequency_cm-1": 233, "symmetry": "A1 (∥ c)", "relative_intensity": 16, "raman_active": true, "kinetic_energy": "Ge 44%, Ca 27%, Sn 19%"}, {"frequency_cm-1": 256, "symmetry": "B2 (∥ b)", "relative_intensity": 1, "raman_active": true, "kinetic_energy": "Ca 46%, Ge 31%"}, {"frequency_cm-1": 260, "symmetry": "A2", "relative_intensity": null, "raman_active": true, "kinetic_energy": "Ca 50%, Ge 31%"}, {"frequency_cm-1": 267, "symmetry": "B1 (∥ a)", "relative_intensity": 1, "raman_active": true, "kinetic_energy": "Ge 58%, Sn 27%"}, {"frequency_cm-1": 290, "symmetry": "B2 (∥ b)", "relative_intensity": 2, "raman_active": true, "kinetic_energy": "Ca 80%"}, {"frequency_cm-1": 300, "symmetry": "A1 (∥ c)", "relative_intensity": 21, "raman_active": true, "kinetic_energy": "Ca 55%, Sn 17%, N 16%"}, {"frequency_cm-1": 306, "symmetry": "B2 (∥ b)", "relative_intensity": 17, "raman_active": true, "kinetic_energy": "Ca 66%, Ge 16%"}, {"frequency_cm-1": 308, "symmetry": "A1 (∥ c)", "relative_intensity": 3, "raman_active": true, "kinetic_energy": "Ca 72%, Ge 17%"}, {"frequency_cm-1": 332, "symmetry": "A2", "relative_intensity": null, "raman_active": true, "kinetic_energy": "N 92%"}, {"frequency_cm-1": 341, "symmetry": "B1 (∥ a)", "relative_intensity": 3, "raman_active": true, "kinetic_energy": "N 100%"}, {"frequency_cm-1": 349, "symmetry": "A1 (∥ c)", "relative_intensity": 51, "raman_active": true, "kinetic_energy": "N 66%, Ge 19%"}, {"frequency_cm-1": 375, "symmetry": "B2 (∥ b)", "relative_intensity": 6, "raman_active": true, "kinetic_energy": "N 74%, Ge 16%"}, {"frequency_cm-1": 408, "symmetry": "A2", "relative_intensity": null, "raman_active": true, "kinetic_energy": "N 79%, Ca 19%"}, {"frequency_cm-1": 413, "symmetry": "B1 (∥ a)", "relative_intensity": 90, "raman_active": true, "kinetic_energy": "N 81%, Ca 17%"}, {"frequency_cm-1": 459, "symmetry": "A2", "relative_intensity": null, "raman_active": true, "kinetic_energy": "N 92%"}, {"frequency_cm-1": 465, "symmetry": "B1 (∥ a)", "relative_intensity": 100, "raman_active": true, "kinetic_energy": "N 90%"}, {"frequency_cm-1": 479, "symmetry": "B1 (∥ a)", "relative_intensity": 52, "raman_active": true, "kinetic_energy": "N 89%"}, {"frequency_cm-1": 494, "symmetry": "B2 (∥ b)", "relative_intensity": 9, "raman_active": true, "kinetic_energy": "N 89%"}, {"frequency_cm-1": 499, "symmetry": "A1 (∥ c)", "relative_intensity": 83, "raman_active": true, "kinetic_energy": "N 84%"}, {"frequency_cm-1": 511, "symmetry": "B2 (∥ b)", "relative_intensity": 100, "raman_active": true, "kinetic_energy": "N 88%"}, {"frequency_cm-1": 512, "symmetry": "A2", "relative_intensity": null, "raman_active": true, "kinetic_energy": "N 86%"}, {"frequency_cm-1": 520, "symmetry": "A1 (∥ c)", "relative_intensity": 5, "raman_active": true, "kinetic_energy": "N 93%"}, {"frequency_cm-1": 523, "symmetry": "B1 (∥ a)", "relative_intensity": 40, "raman_active": true, "kinetic_energy": "N 95%", "motion": "stretches Ge–N"}, {"frequency_cm-1": 534, "symmetry": "A2", "relative_intensity": null, "raman_active": true, "kinetic_energy": "N 96%", "motion": "stretches Ge–N"}, {"frequency_cm-1": 580, "symmetry": "A1 (∥ c)", "relative_intensity": 0, "raman_active": true, "kinetic_energy": "N 93%", "motion": "stretches Ge–N"}, {"frequency_cm-1": 599, "symmetry": "A1 (∥ c)", "relative_intensity": 14, "raman_active": true, "kinetic_energy": "N 91%"}, {"frequency_cm-1": 606, "symmetry": "B2 (∥ b)", "relative_intensity": 0, "raman_active": true, "kinetic_energy": "N 94%", "motion": "stretches Ge–N"}, {"frequency_cm-1": 620, "symmetry": "B2 (∥ b)", "relative_intensity": 48, "raman_active": true, "kinetic_energy": "N 90%"}, {"frequency_cm-1": 707, "symmetry": "B2 (∥ b)", "relative_intensity": 6, "raman_active": true, "kinetic_energy": "N 92%", "motion": "stretches Ge–N"}, {"frequency_cm-1": 713, "symmetry": "A1 (∥ c)", "relative_intensity": 42, "raman_active": true, "kinetic_energy": "N 94%", "motion": "stretches Ge–N"}, {"frequency_cm-1": 737, "symmetry": "A1 (∥ c)", "relative_intensity": 19, "raman_active": true, "kinetic_energy": "N 97%", "motion": "stretches Ge–N"}, {"frequency_cm-1": 761, "symmetry": "B2 (∥ b)", "relative_intensity": 33, "raman_active": true, "kinetic_energy": "N 95%", "motion": "stretches Ge–N"}]}, "structure": {"cell": {"a": 6.753, "b": 6.608, "c": 5.441}, "sites": [["Ca", "4b", 0.2484, 0.1703, 0], ["Sn", "2a", 0, 0.3564, 0.4799], ["Ge", "2a", 0, 0.6546, 0.9745], ["N", "2a", 0, 0.3951, 0.1025], ["N", "2a", 0, 0.6341, 0.6358], ["N", "4b", 0.234, 0.8088, 0.053]], "relaxed_in": "r²SCAN", "starting_structure": "a calculated one from the Alexandria database"}, "ground_state": {"method": "r²SCAN", "program": "dft", "energy_above_hull_meV_per_atom": 96, "magnetic_order": "none"}, "notes_on_the_results": {"notes": ["The second strongest line, at 465 cm⁻¹, is 100% as strong as the strongest, so a small error could make them change places.", "The Born charges, as means over directions and each element's atoms, are 2.19 for Ca, 3.19 for Sn, 3.09 for Ge and −2.67 for N. A line's dipole needn't follow from the mean Born charges, since their principal values run from 1.85 to 2.67 for Ca, from 2.47 to 3.74 for Sn, from 2.36 to 3.82 for Ge and from −3.52 to −2.13 for N.", "In this method a strain lowers the structure's energy, so it is mechanically unstable, and these values are for it undistorted."]}, "run_times": {"this_property": ["r²SCAN DFPT Γ-point phonons, permittivity and Born charges with their ground state (16 atoms, 96 k-points, further k-points of its own for the field's response): 2.0 min on 16 vCPUs (Intel Xeon)."]}}